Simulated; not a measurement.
{"material": "amorphous AlN", "defect": "electrons trapped by the film itself, singly and as a closed-shell pair", "method": "These results are calculated by density functional theory, in the hybrid HSE06 unless a key names another functional. The film is modelled by 6 periodic cells, with no surface, which were chosen from 12 for a low energy and a wide gap. First the learned potential PET-MAD-S 1.6 quenched them from the melt at about 100 K/ps, with springs to keep hot anions from pairing. r²SCAN then aged each by keeping whichever of over 100 local disturbances lowered it, and r²SCAN+rVV10 relaxed it to zero stress. Plain r²SCAN then relaxed its atoms once more. Each site is one cell, with the deepest trap that was found in it at each charge. A pair can lie elsewhere than a single carrier, or switch several bonds, so U needn't be one trap's. Our plane-wave PAW DFT code relaxed each charge at fixed volume and spin, first in r²SCAN (500 eV) from distorted starts and from the neighbouring charges' structures, and then in HSE06 (450 eV) from the best of those, at the k-point (¼, ¼, ¼), with Γ too for the band edges. Spin–orbit coupling and zero-point motion are left out. Charged cells have Kumagai and Oba's correction, and vertical levels that of Gake et al., both in our own code, with the film's dielectric constants from perturbation theory in r²SCAN, at Γ in one to three of its cells.", "known_error": "In our tests, mostly on vacancies, H and main-group guests in oxides and nitrides, a site's thermodynamic level in HSE06 moved by 0.05 eV in VASP at the same structures (root mean square), by 0.2 in a cell four times as large, and by 0.2 with 60% more starts, which moved a mean of six sites by 0.1. Most hardly moved, and a few by 1 eV or more. Those starts moved HSE06's vertical levels by 0.4 eV, and formation energies in both HSE06 and r²SCAN by 0.2, apart from two sites in Si₃N₄. Where we compared them, HSE06's gaps of such cells lay from about 1.5 eV under measured ones (SiO₂ and AlN) to about 1 over (Nb₂O₅), so whether a level near an edge is in a real film's gap isn't settled.", "check_against_measurements": "We found no measured level of an identified defect in an amorphous nitride. In HSE06, eleven vertical levels in amorphous oxides were 0.9 eV from measured absorption, photoemission and detrapping energies (root mean square), which misses our bar of 0.6, though an absorption also has the attraction that these leave out. The error in a change was 1.2 eV, against 2.1 for predicting none. HSE06's thermodynamic levels in two silicate glasses failed against redox potentials in melts: under 80% of pairs were in order, and changes were worse than predicting none. A melt compensates each charge and these cells don't, and the errors follow the defect's charge, by about 1 eV for each unit.", "definitions": "A level is the Fermi level at which two relaxed charges are equal in energy, whatever barrier lies between them. A vertical level keeps the atoms of its first charge, and has no attraction between electron and hole. Each method's edges are its own highest filled and lowest empty levels of the same cell with nothing added. They can be tail states, and they and the film's own traps can lie on the miscoordinated atoms that a fast quench leaves. U is the level at which a charge gains an electron less that at which it loses one. A carrier counts as spread if under about half of it lies in a sphere of 15 atoms' volume. So small a cell can't hold a shallow, hydrogen-like state. A state with no unpaired electron is spin-restricted. Each method has its own state of each charge, which is the lowest that it found, except that one with a spread carrier has to be 0.7 eV lower to count. Charges that weren't tried can be lower, as the film itself can trap further carriers. A bond is any contact within 0.45 Å of the covalent radii's sum that no third atom bridges at over 80°. An atom's spin or share is that in its Voronoi cell.", "charges_tried": ["0", "−1", "−2"], "site": "2 of 6", "the_host_cells_atoms_by_number_of_bonds_in_r2scan": {"Al": {"4": 53, "5": 1}, "N": {"3": 3, "4": 47, "5": 4}}, "structure_before_relaxing_made_from_the_r2scan_host": {"lattice_angstrom": [[10.742, 0.172, 0.075], [0.171, 10.471, 0.019], [0.075, 0.019, 10.5]], "positions_angstrom": {"Al1": [9.69, 9.72, 7.01], "Al2": [7.96, 9.55, 8.85], "Al3": [1.44, 8.72, 1.85], "Al4": [10.16, 3.33, 4.6], "Al5": [1.28, 1.57, 2.38], "Al6": [2.78, 4.2, 3.59], "Al7": [6.83, 9.28, 5.99], "Al8": [10.4, 0.65, 5.07], "Al9": [3.72, 4.51, 6.25], "Al10": [6.94, 7.58, 0.32], "Al11": [4.84, 2.05, 5.24], "Al12": [8.0, 5.12, 9.97], "Al13": [9.15, 7.67, 5.15], "Al14": [3.3, 7.26, 6.69], "Al15": [6.4, 3.87, 7.47], "Al16": [8.23, 5.8, 2.76], "Al17": [6.17, 9.57, 2.76], "Al18": [10.28, 2.61, 10.4], "Al19": [5.05, 0.64, 0.09], "Al20": [1.23, 2.84, 7.43], "Al21": [0.98, 8.17, 5.29], "Al22": [10.29, 7.04, 7.98], "Al23": [7.89, 0.33, 0.85], "Al24": [9.66, 4.16, 7.92], "Al25": [7.35, 6.65, 7.87], "Al26": [6.03, 6.6, 5.17], "Al27": [0.75, 3.98, 2.06], "Al28": [9.0, 8.18, 1.91], "Al29": [2.38, 1.64, 5.2], "Al30": [8.74, 3.0, 1.98], "Al31": [2.7, 0.1, 10.37], "Al32": [10.61, 9.78, 9.91], "Al33": [7.98, 2.14, 9.49], "Al34": [5.94, 2.25, 2.35], "Al35": [1.61, 10.34, 7.5], "Al36": [5.25, 5.43, 2.08], "Al37": [3.67, 3.27, 0.72], "Al38": [10.5, 6.81, 0.25], "Al39": [5.08, 8.67, 8.66], "Al40": [6.81, 4.18, 4.36], "Al41": [0.39, 6.34, 3.15], "Al42": [6.09, 0.75, 7.74], "Al43": [3.8, 10.45, 2.84], "Al44": [4.26, 8.19, 0.99], "Al45": [1.86, 4.78, 9.13], "Al46": [0.87, 5.23, 5.67], "Al47": [8.82, 1.64, 6.78], "Al48": [7.56, 1.15, 4.05], "Al49": [3.49, 7.35, 3.75], "Al50": [4.03, 9.53, 5.79], "Al51": [2.53, 5.95, 1.22], "Al52": [3.65, 2.29, 8.17], "Al53": [4.74, 5.85, 9.6], "Al54": [2.29, 7.85, 9.4], "N55": [0.79, 4.61, 3.87], "N56": [3.53, 5.72, 2.81], "N57": [0.39, 3.41, 9.02], "N58": [9.34, 7.14, 3.39], "N59": [7.48, 7.48, 6.11], "N60": [5.32, 9.75, 7.14], "N61": [4.55, 7.74, 5.32], "N62": [1.57, 7.81, 3.53], "N63": [0.93, 6.51, 9.1], "N64": [2.83, 3.93, 7.79], "N65": [2.39, 3.09, 2.1], "N66": [3.68, 1.76, 9.99], "N67": [10.7, 3.88, 6.39], "N68": [8.13, 2.98, 7.82], "N69": [7.93, 10.48, 7.16], "N70": [1.64, 9.71, 9.27], "N71": [3.88, 7.24, 8.48], "N72": [10.51, 8.65, 0.97], "N73": [5.34, 3.69, 1.46], "N74": [2.52, 7.71, 0.72], "N75": [2.37, 1.4, 7.1], "N76": [3.26, 4.91, 10.36], "N77": [5.11, 0.66, 1.93], "N78": [10.51, 0.79, 7.04], "N79": [9.68, 8.77, 8.57], "N80": [5.3, 2.29, 7.2], "N81": [2.29, 8.91, 6.43], "N82": [6.5, 5.85, 3.45], "N83": [7.02, 9.94, 4.32], "N84": [5.84, 4.86, 5.97], "N85": [10.11, 9.33, 5.25], "N86": [6.37, 5.2, 8.84], "N87": [0.86, 1.57, 4.19], "N88": [4.47, 8.69, 2.73], "N89": [8.46, 3.47, 0.13], "N90": [6.22, 2.47, 4.19], "N91": [2.58, 5.88, 5.79], "N92": [8.96, 5.8, 8.41], "N93": [6.87, 8.1, 9.02], "N94": [9.37, 0.86, 10.11], "N95": [3.4, 3.2, 4.99], "N96": [10.62, 6.93, 6.13], "N97": [10.56, 2.64, 1.69], "N98": [3.75, 0.51, 4.64], "N99": [8.46, 6.46, 0.81], "N100": [8.97, 1.82, 4.99], "N101": [5.36, 6.72, 0.66], "N102": [0.66, 5.66, 1.41], "N103": [6.74, 0.72, 9.64], "N104": [7.73, 1.5, 2.19], "N105": [7.48, 9.09, 1.38], "N106": [2.2, 10.48, 1.74], "N107": [8.65, 4.13, 3.47], "N108": [4.48, 9.54, 10.19]}}, "gap_in_hse06_ev": 3.49, "gap_in_r2scan_ev": 2.74, "levels": [{"charges": "0/−1", "above_valence_edge_in_hse06_ev": 3.19, "below_conduction_edge_in_hse06_ev": 0.3, "above_valence_edge_in_r2scan_ev": 2.51}, {"charges": "−1/−2", "above_valence_edge_in_hse06_ev": 2.5, "below_conduction_edge_in_hse06_ev": 0.99, "above_valence_edge_in_r2scan_ev": 1.94}, {"charges": "0/−2", "above_valence_edge_in_hse06_ev": 2.84, "below_conduction_edge_in_hse06_ev": 0.64, "above_valence_edge_in_r2scan_ev": 2.23}], "vertical_levels": [{"from_charge": "−1", "to_charge": "0", "above_valence_edge_in_hse06_ev": 1.39, "below_conduction_edge_in_hse06_ev": 2.1}, {"from_charge": "−1", "to_charge": "−2", "above_valence_edge_in_hse06_ev": 4.06, "below_conduction_edge_in_hse06_ev": -0.57, "notes_on_hse06": ["Here it lies within the conduction band."]}, {"from_charge": "−2", "to_charge": "−1", "above_valence_edge_in_hse06_ev": 1.03, "below_conduction_edge_in_hse06_ev": 2.46}], "u_by_charge_in_hse06_ev": {"−1": -0.68}, "states_in_hse06": [{"charge": "0", "unpaired_electrons": 0, "lowest_of_the_charges_tried_at_fermi_levels": "below 2.84 eV", "unpaired_electrons_tried_in_either_method": [0], "starts": {"HSE06": 1, "r²SCAN": 2}, "largest_force_ev_per_angstrom": 0.007}, {"charge": "−1", "unpaired_electrons": 1, "carriers": "bound", "correction_included_in_hse06_ev": 0.16, "atoms_with_most_spin": [{"atom": "Al28", "spin": 0.33, "bonds": "N at 1.85, N at 1.88, N at 1.91 Å"}, {"atom": "Al23", "spin": 0.22, "bonds": "N at 1.78, N at 1.91, N at 1.92 Å"}], "other_minima": [{"uncorrected_energy_over_this_in_hse06_ev": 0.15, "unpaired_electrons": 1}, {"uncorrected_energy_over_this_in_hse06_ev": 0.55, "unpaired_electrons": 1}], "unpaired_electrons_tried_in_either_method": [1], "starts": {"HSE06": 6, "r²SCAN": 12}, "largest_force_ev_per_angstrom": 0.022, "relaxed_positions_of_atoms_that_moved_over_0.15_angstrom": {"Al23": [8.3, 0.27, 1.17], "Al28": [9.18, 8.61, 2.28]}}, {"charge": "−2", "unpaired_electrons": 0, "carriers": "bound", "lowest_of_the_charges_tried_at_fermi_levels": "above 2.84 eV", "correction_included_in_hse06_ev": 0.52, "trapped_pairs": [{"what": "a pair of electrons", "mainly_on": [{"atom": "Al8", "share": 0.21, "bonds": "N at 1.88, N at 1.89, N at 1.92 Å"}, {"atom": "Al28", "share": 0.19, "bonds": "N at 1.86, N at 1.90, N at 1.95, Al at 2.44 Å"}, {"atom": "Al23", "share": 0.11, "bonds": "N at 1.77, N at 1.90, N at 1.94, Al at 2.44 Å"}]}], "unpaired_electrons_tried_in_either_method": [0], "starts": {"HSE06": 1, "r²SCAN": 21}, "largest_force_ev_per_angstrom": 0.018, "relaxed_positions_of_atoms_that_moved_over_0.15_angstrom": {"Al8": [10.08, 0.37, 4.28], "Al10": [7.08, 7.59, 0.4], "Al20": [0.77, 2.34, 7.44], "Al23": [8.41, 0.3, 1.3], "Al28": [9.28, 8.71, 2.41], "Al38": [10.38, 6.8, 0.36], "N64": [3.15, 4.08, 7.89], "N78": [10.5, 0.91, 7.36], "N99": [8.45, 6.31, 0.78], "N103": [6.68, 0.72, 9.47], "N105": [7.61, 9.1, 1.49]}}]}